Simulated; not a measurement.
{"formula": "TiCrPd6", "space_group": "P4/mmm", "property": "altermagnetism and spin splitting", "method": {"name": "r²SCAN", "program": "dft", "known_error": "Its classing of a given order agreed with a second analysis for all 137 antiferromagnets in our tests, so it is as sure as the calculated order and structure."}, "notes": ["In the calculated order, spins are opposed in all of the Cr–Cr pairs at 3.89 Å and in none at 5.51 Å. The real crystal's pattern can be another.", "The remaining notes are on the crystal's structure and ground state.", "r²SCAN puts the magnetic metals Cr, Fe and Co too low in energy beside many of their compounds, so one that has been made can seem unstable, most of all where that element is among its competing phases.", "r²SCAN can give a metal moments that are too large, or that the real one lacks, and can choose the wrong order."], "values": {"is_altermagnet": false, "largest_spin_moment_within_a_sphere_μB": 3.51}, "structure": {"cell": {"a": 3.894, "c": 7.817}, "sites": [["Ti", "1a", 0, 0, 0], ["Cr", "1b", 0, 0, 0.5], ["Pd", "1c", 0.5, 0.5, 0], ["Pd", "1d", 0.5, 0.5, 0.5], ["Pd", "4i", 0, 0.5, 0.2447]], "relaxed_in": "r²SCAN", "starting_structure": "a calculated one from the Alexandria database"}, "ground_state": {"method": "r²SCAN", "program": "dft", "energy_above_hull_meV_per_atom": 2, "magnetic_order": "antiferromagnetic"}, "notes_on_the_results": {"notes": ["It isn't an altermagnet, since a translation takes one spin's atoms to the other's, which makes the two spins' bands the same at every k-point. None of the orders that were searched is one."]}}